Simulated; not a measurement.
{"formula": "Au3InBi", "space_group": "P2_1/m", "property": "optical response and colour of a metal", "method": {"name": "r²SCAN", "program": "dft", "known_error": "In our tests on 21 metals, its reflectance near 633 nm missed the measured one by 4 percentage points in the median, but by 19 to 28 in copper, TiN and AuAl₂, and in an earlier test by 38 in VN."}, "notes": ["The spectrum is that of independent particles, without local fields or spin–orbit coupling. The free electrons' damping isn't calculated, but taken as 0.1 eV. The transitions between bands are smeared by 0.1 eV, and their lifetimes, which would smooth peaks and dips, are left out.", "A reflectance is a flat surface's at normal incidence, and the colour is that of its mirror reflection in daylight. They and ε are means over polarisations. The film is free-standing and has that mean ε, and the sunlight is AM1.5G. The sphere is far smaller than the wavelength, and a value for a range is a mean over photon energy.", "r²SCAN puts the filled d bands of Au too high, so any transitions from them begin too low, in a true metal by some tenths of an eV.", "The lowest plasmon is taken as the first energy at which ε₁ rises through zero with an ε₂ under 2, or under 5 if that zero is sharp. The strongest peak of energy loss can lie far higher. Over 8 eV ε₁ often grazes zero, so the plasmon can be many eV wide, and another zero could have counted. Its energy hasn't been tested against measurement."], "values": {"unscreened_plasma_energy_of_free_electrons_eV": 5.39, "least_unscreened_plasma_energy_over_polarisations_eV": 5.21, "polarisation_of_plasmon_and_onset": "none, as they are those of the mean ε", "lowest_plasmon_eV": 10.79, "interband_onset_eV": null, "reflectance_percent": {"450 nm": 68, "550 nm": 70, "633 nm": 71, "650 nm": 71}, "permittivity_at_633_nm": {"ε1": -16, "ε2": 25}, "interband_ε2": {"0.5 eV": 108, "0.75 eV": 74, "1 eV": 54, "1.25 eV": 41, "1.5 eV": 33, "2 eV": 23, "3 eV": 9.8, "5 eV": 5.2}, "plasmonic_quality_−ε1/ε2_at_633_nm": 0.66, "colour_CIELAB": {"L*": 87, "a*": 0, "b*": 2, "C*": 2}, "sunlight_absorbed_by_an_opaque_piece_percent": 27, "daylight_through_a_10_nm_film_percent": 19, "width_of_hyperbolic_range_eV": 0.0, "absorption_of_a_small_sphere_in_water_um2_per_um3": {"400 to 700 nm": 14, "700 to 1350 nm": 3.2}, "mean_interband_ε2_from_800_to_2500_nm": 59}, "structure": {"cell": {"a": 5.603, "b": 7.075, "c": 5.761, "beta": 104.3}, "sites": [["Au", "2e", 0.0104, 0.25, 0.2511], ["Au", "4f", 0.3224, 0.5503, 0.1443], ["In", "2e", 0.5789, 0.25, 0.4034], ["Bi", "2e", 0.1642, 0.25, 0.773]], "relaxed_in": "r²SCAN", "starting_structure": "a calculated one from the Alexandria database"}, "ground_state": {"method": "r²SCAN", "program": "dft", "energy_above_hull_meV_per_atom": 68, "magnetic_order": "none"}, "notes_on_the_results": {"notes": ["The free electrons' plasma energy is 5.39 eV (5.5 at 24° from a, 5.5 along b and 5.2 at 38° from c). With the transitions between bands, the lowest plasmon lies at 10.79 eV, where the mean ε₁ rises through zero and ε₂, with the free electrons' part, is 1.4.", "The mean ε₂ of the transitions between bands is already over 1 at 0.3 eV, the lowest energy that is looked at, so no onset is given. A clear window, in which it stays under 1 just above the plasmon, is looked for only where the plasmon lies under 5 eV.", "At 633 nm, depending on the polarisation, the reflectance runs from 66 to 75%, a contrast of 8 points by the unrounded values.", "The absorption of a small sphere of it in water has no strong, clear peak between 0.5 and 5 eV, but rises to 104 μm² per μm³ by 5 eV. The sphere's plasmon needs ε₁ near −3.5 and a small ε₂."]}, "run_times": {"this_property": ["r²SCAN single point with independent-particle optics (10 atoms, 288 k-points, 150 bands, k·p interpolation between the k-points): 51 s on 16 vCPUs (AMD EPYC)."]}}